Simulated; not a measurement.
{"formula": "Ca2Pd2Ga", "space_group": "C2/c", "property": "surface energy and work function", "of": {"face": "(0 0 1)", "terminations": ["half a plane of Ga, with Ca at 0.76 Å beneath it as cut", "half a plane of Ga, with Ca at 0.76 Å beneath it as cut"]}, "method": {"name": "r²SCAN on a slab", "program": "dft", "known_error": "In our r²SCAN tests, work functions were 0.2 eV too low on average and up to 0.7 (37 faces of 16 crystals), and five elements' mean surface energies within 21% of measurement; compounds' are untested."}, "notes": ["The surface stress is rough: in our test on one face of a metal, it went from 0.8 to 1.9 N/m with the mesh and the thickness.", "The cut leaves half of one plane on each side, and a face that ends in a whole plane can have very different values.", "The cut breaks 14.3 Ca–Ga (3.37 to 3.40 Å), 14.3 Ca–Pd (3.08 to 3.10 Å), 10.7 Ca–Ca (3.61 to 3.65 Å) and 7.1 Pd–Ga (2.53 to 2.58 Å) bonds per nm², for the two new faces together.", "The slab's two sides end in the same planes, but their atoms may lie differently, so its energy and stress are their means, and any pair of numbers has one for each.", "The slab is bare and stoichiometric. A learned potential (PET-OMat) chose its cut and starting positions, from which r²SCAN relaxed it, with its middle held. A reconstruction may have been missed, and no other thickness was tried."], "structure": {"cell": {"a": 9.877, "b": 5.682, "c": 7.802, "beta": 103.09}, "sites": [["Ca", "8f", 0.1499, 0.1359, 0.1497], ["Pd", "8f", 0.1278, 0.3679, 0.5026], ["Ga", "4e", 0, 0.6337, 0.25]], "relaxed_in": "r²SCAN", "starting_structure": "a calculated one from the Materials Project", "slab": {"atoms": 40, "thickness_A": 15.2, "surface_cell": {"a": 5.7, "b": 9.85, "gamma": 89.8}}}, "values": {"mean_surface_energy_J_per_m2": 1.07, "work_function_eV": [3.09, 3.03], "mean_tensile_surface_stress_averaged_over_directions_N_per_m": 1.1, "outer_atoms_move_out_from_slab_middle_A": [{"Ga": -0.23}, {"Ga": -0.23}]}, "ground_state": {"method": "r²SCAN", "program": "dft", "energy_above_hull_meV_per_atom": 0, "magnetic_order": "none"}, "notes_on_the_results": {"notes": ["Another cut of this face gives 1.1 J/m², as the mean of its two sides.", "Another cut of this face gives 1.07 J/m²."]}, "run_times": {"this_property": ["The learned potential PET-OMat, first guess at the structure, which DFT may not use (10 atoms): 11 s on 4 vCPUs (Intel Xeon).", "The learned potential PET-OMat, screening and relaxations of candidate slabs, 3 runs (at most 112 atoms): from 46 s (1 face) to 2.3 min (15 faces) on 16 vCPUs (AMD EPYC), summing to 4.0 min.", "r²SCAN relaxation in a fixed cell, 5 runs (cell with vacuum, 4 steps): from 45 s (30 atoms, 35 k-points) to 1.9 min (40 atoms, 28 k-points) on 16 vCPUs (AMD EPYC), summing to 6.0 min.", "r²SCAN single point, 10 runs: from 20 s (10 atoms, 900 k-points) to 2.6 min (40 atoms, 60 k-points, cell with vacuum) on 16 vCPUs (AMD EPYC), summing to 12 min.", "Together these used 5.8 vCPU-hours.", "These runs were for 5 cuts of its faces together."]}}